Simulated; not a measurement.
{"formula": "YZrAg4", "space_group": "P4/mmm", "property": "Bader charges", "method": {"name": "r²SCAN, with Bader's analysis of the density", "program": "our DFT code", "known_error": "In our tests on over 100 crystals, our DFT code's and VASP's mean charges of an element differed by 0.01 e in the median, and by about 0.3 e at most, in perchlorates, where our DFT code's match a calculation with all the electrons."}, "notes": ["Sites are numbered by element in the order of the structure's list, and are given only where an element's atoms differ by 0.05 e or more.", "A Bader charge is not an oxidation state: in a salt it's usually smaller, and in an alloy it also counts how the atoms share the space.", "Our own script averages the atoms' charges, and gives any maximum of the density on a bond between two like atoms of a non-metal or metalloid to those atoms.", "Electrons between the atoms, as in an electride, count as an atom's unless the density has a maximum there.", "The remaining notes are on the crystal's structure and ground state.", "r²SCAN can give a metal moments that are too large, or that the real one lacks, and can choose the wrong order."], "caution": "The crystal's structure or ground state is in some doubt; see the notes after the results.", "structure": {"cell": {"a": 3.62, "c": 9.146}, "sites": [["Y", "1a", 0, 0, 0], ["Zr", "1d", 0.5, 0.5, 0.5], ["Ag", "2g", 0, 0, 0.3353], ["Ag", "2h", 0.5, 0.5, 0.1801]], "relaxed_in": "r²SCAN", "starting_structure": "a calculated one from the Open Quantum Materials Database"}, "values": {"mean_charges_e": {"Y": 1.65, "Zr": 1.51, "Ag": -0.79}, "charges_of_unlike_sites_e": {"Ag1": -0.74, "Ag2": -0.84}, "mean_basin_volumes_Å3": {"Y": 15.5, "Zr": 15.7, "Ag": 22.2}}, "ground_state": {"method": "r²SCAN", "program": "our DFT code", "energy_above_hull_meV_per_atom": 38, "magnetic_order": "antiferromagnetic", "kind_of_order_is_decided_in_this_method": false}, "notes_on_the_results": {"notes": ["The remaining notes are on the crystal's structure and ground state.", "The magnetic order is undecided, since the lowest states are too close to rank with confidence."]}, "run_times": {"this_property": ["Our DFT code, r²SCAN single point with Bader charges (12 atoms, 392 k-points, spin-polarised): 52 s on 16 vCPUs (AMD EPYC)."]}}